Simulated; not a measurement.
{"formula": "Rb2LiSrBr5", "space_group": "Cmc2_1", "property": "relaxed structure and formation energy", "method": {"name": "r²SCAN+rVV10", "program": "dft"}, "notes": ["A learned potential took the relaxation's first steps, and DFT finished it. No distortion of lower symmetry was looked for, except any that an order of spins or orbitals brings, so the crystal may be unstable against one.", "The hull is built from a list of measured and predicted phases of these elements, in the same method. Most of those were relaxed by a learned potential and then loosely by DFT, which in a few left the potential's cell as it was.", "A label such as Rb1 counts that element's sites, in the structure's order.", "The formation energy is relative to bcc Rb, bcc Li, fcc Sr (ferromagnetic in r²SCAN+rVV10, unlike the real metal; the moments lower that metal by about 8 meV per Sr atom) and solid Br₂.", "Our list of phases has no other structure of this formula, so none was compared.", "The gap of a halide in r²SCAN+rVV10 is typically 25 to 35% too narrow, by our tests."], "values": {"formation_energy_eV_per_atom": -2.076, "energy_above_hull_meV_per_atom": 17, "cohesive_energy_eV_per_atom": 3.48, "band_gap_eV": 4.93, "gap_is_direct": true, "least_direct_gap_eV": 4.93, "density_g_per_cm3": 3.66, "volume_Å3_per_atom": 33.48, "magnetic_order": "none", "dimensions_of_bonding": 3, "is_polar": true, "nearest_neighbours_Å": {"Li–Br": 2.43, "Sr–Br": 2.97, "Rb–Br": 3.34}, "neighbours": {"Rb1 and Rb2": "8 Br at 3.34 to 4.09 Å [more Br from 4.68 Å]", "Li": "4 Br (1 at 2.43, 2 at 2.56 and 1 at 2.77 Å) [LiBr₄, with angles of 98, 99, 114 and 125°]", "Sr": "6 Br at 2.97 to 3.08 Å [SrBr₆ octahedron, angles 83 to 96°]", "Br1": "2 Li at 2.56 Å (125° apart), 1 Sr at 3.04 Å and 2 Rb at 3.68 and 4.09 Å", "Br2": "2 Sr at 3.05 Å (96° apart) and 3 Rb (2 at 3.53 and 1 at 3.55 Å)", "Br3": "1 Li at 2.77 Å, 2 Sr at 3.08 Å and 3 Rb (1 at 3.68 and 2 at 3.76 Å)", "Br4": "1 Sr at 2.97 Å and 4 Rb (2 at 3.39 and 2 at 3.43 Å)", "Br5": "1 Li at 2.43 Å and 4 Rb (2 at 3.34 and 2 at 3.35 Å)"}, "shortest_distances_of_other_pairs_Å": {"Li–Sr": 3.95}, "lowest_mixture_of_other_formulas": [{"formula": "Rb2LiBr3", "space_group": "Pnma", "share_of_atoms": 0.5, "formation_energy_eV_per_atom": -1.908, "structure_is_from": "Alexandria"}, {"formula": "RbSr2Br5", "space_group": "P2_1/c", "share_of_atoms": 0.444, "formation_energy_eV_per_atom": -2.347, "structure_is_from": "the Materials Project"}, {"formula": "LiBr", "space_group": "Fm-3m", "share_of_atoms": 0.056, "formation_energy_eV_per_atom": -1.736, "structure_is_from": "the Materials Project"}], "energy_above_that_mixture_meV_per_atom": 17}, "structure": {"cell": {"a": 4.542, "b": 19.121, "c": 13.878}, "sites": [["Rb", "4a", 0, 0.1072, 0], ["Rb", "4a", 0, 0.1268, 0.3567], ["Li", "4a", 0, 0.4561, 0.2566], ["Sr", "4a", 0, 0.1983, 0.6627], ["Br", "4a", 0, 0.0395, 0.6716], ["Br", "4a", 0, 0.2923, 0.0165], ["Br", "4a", 0, 0.3167, 0.3109], ["Br", "4a", 0, 0.3535, 0.6769], ["Br", "4a", 0, 0.4932, 0.9172]], "relaxed_in": "r²SCAN+rVV10", "before_relaxation": {"source": "a calculated one from the Alexandria database", "space_group": "Cmc2_1", "cell": {"a": 4.583, "b": 19.835, "c": 14.7}, "sites": [["Rb", "4a", 0, 0.1025, 0], ["Rb", "4a", 0, 0.1261, 0.3425], ["Li", "4a", 0, 0.4454, 0.2463], ["Sr", "4a", 0, 0.1999, 0.6468], ["Br", "4a", 0, 0.0451, 0.662], ["Br", "4a", 0, 0.2923, 0.0062], ["Br", "4a", 0, 0.3145, 0.288], ["Br", "4a", 0, 0.3506, 0.6664], ["Br", "4a", 0, 0.4978, 0.8964]]}}, "notes_on_the_results": {"notes": ["Through its 4 Br, Li shares edges with 2 Sr, and corners with 2 Li (Li–Br–Li 125°). Through its 6 Br, Sr shares edges with 2 Li and 2 Sr. That count leaves out Rb.", "No moments survive from a start with parallel spins.", "The band gap is direct, at Γ."], "on_the_method": {"known_error": "On compounds with a large volume per atom in our tests, it missed measured formation enthalpies by 0.06 eV per atom and volumes by 1.7% on average. Its competing phases and elements may have used any of our builds. Put on one zero, their energies agreed within 0.13 meV per atom in nine of ten, but about one magnetic run in fifty ended in another state."}}, "run_times": {"relaxation_and_ground_state": ["The learned potential PET-MAD, first guess at the structure, which DFT may not use (18 atoms): 12 s on 4 vCPUs (AMD EPYC).", "r²SCAN+rVV10 single point (18 atoms, 20 k-points, spin-polarised): 34 s on 4 vCPUs (Intel Xeon).", "r²SCAN+rVV10 single point (18 atoms, 80 k-points): 13 s on 16 vCPUs (Intel Xeon).", "r²SCAN+rVV10 relaxation (18 atoms, 20 k-points, 7 steps): 13 s on 16 vCPUs (Intel Xeon).", "r²SCAN+rVV10 single point with band energies (18 atoms, 20 k-points, bands at 54 k-points): 25 s on 16 vCPUs (Intel Xeon).", "r²SCAN+rVV10 single point with band energies (18 atoms, 20 k-points, bands at 5 k-points): 33 s on 4 vCPUs (Intel Xeon).", "Together these used 19 vCPU-minutes."]}}